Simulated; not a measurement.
{"molecule": "HfCl", "what": "The cross section and rate for the ionisation of hafnium monochloride by electrons, with its polarisability, in the gas", "formula": "ClHf", "about": "Each species is calculated as one molecule in vacuum, in its lowest form found. Molecules are chosen to fill series, and some have never been made.", "series": ["The ions of MCl, in the gas", "The ions of HfX, in the gas", "The ions of HfCpₙCl, in the gas", "The ions of HfHₙCl, in the gas", "The ions of HfFₙCl, in the gas", "The ions of HfClₙ, in the gas", "The ions of HfClBrₙ, in the gas", "The ions of HfCl(NH2)ₙ, in the gas", "The ions of HfCl(NMe2)ₙ, in the gas", "The ions of HfCl(OH)ₙ, in the gas", "The ions of HfCl(OMe)ₙ, in the gas"], "method": {"structure": "The lowest form found of the neutral, a doublet, from starts that the learned potential OrbMol-v2 proposed. It was relaxed in ωB97X-D3(BJ), in PySCF.", "cross_section": "The binary-encounter-Bethe (BEB) model of Kim and Rudd (Phys. Rev. A 50, 3954), a formula with no fitted constant, on the binding and kinetic energies of Hartree–Fock orbitals from PySCF 2.15.1. Those are in def2-TZVP. The level with the largest share (100%) of the orbital that ωB97X-D3(BJ)'s ion lacks is moved to ωB97M-V's vertical ionisation energy, as is any that lies above that, and the others keep Hartree–Fock's energies, which are often too deep. The rates depend strongly on those levels, so they're rougher than the peak. It's the total over all the ions that a collision gives, but leaves out excitation followed by autoionisation. Orbitals of like energies are listed together. Atoms beyond Ne have that basis uncontracted, and SBKJC core potentials, after Huo and Kim (Chem. Phys. Lett. 319, 576). Ionisation from those cores is left out.", "on_G₀W₀'s_levels": "The same sum, on ωB97X-D3(BJ)'s orbitals in that basis, with their binding energies from PySCF's G₀W₀ (density-fitted, by analytic continuation), and with no level moved. Each estimates a band of the photoelectron spectrum, without spin–orbit coupling, though beyond about 20 eV a real band often breaks up into satellites. Levels that DFT puts deeper than 40 eV only keep DFT's energies, and are marked so. A level's make-up is Löwdin's, in the free atoms' orbitals. Each spin has levels of its own, which only roughly stand for the ion's multiplets.", "dipole_and_polarisability": "ωB97M-V without its VV10 term, in PySCF, with all electrons in x2c-TZVPPall and diffuse functions. The polarisability is the electronic part alone, from the dipole in small static fields."}, "checks_against_measurements": ["On 1 measured peak cross section of a transition metal's compound, BEB on Hartree–Fock's levels is off by 0.30 Å² (2.0%), but that is too few to judge. BEB on G₀W₀'s levels is off by 9.7%.", "The rates, and the cross sections away from the peak, aren't checked.", "On 23 measured first photoelectron bands of transition metals' compounds (mostly closed shells), G₀W₀ is off by a mean of 0.25 eV (2.6%) and at most 0.7 eV, which passes the limit of 5% that was set beforehand. Their deeper levels aren't checked.", "On 16 measured polarisabilities (of hydrides, halides, three metallocenes and OsO4), ωB97M-V is off by a mean of 0.31 Å³ (3.6%), which passes the limit of 6% that was set beforehand, as do its trends. It had no case like this one, so this counts as unchecked."], "doubts": ["Some of these results are doubtful; see the notes after them."], "vertical_ionisation_energy_eV": {"ωB97M-V": 7.12, "PBE0-D3(BJ)": 7.05, "r²SCAN-D4": 6.94, "B2GP-PLYP-D3(BJ)": 7.09, "CCSD(T)": 7.19}, "Hartree–Fock_orbitals_[binding_eV,kinetic_eV,electrons]": [[6.7, 9.4, 1, "moved to the ionisation energy"], [7.9, 16.4, 1], [8.6, 35.0, 1, "moved to the ionisation energy"], [12.8, 22.1, 4], [14.0, 25.1, 2], [29.0, 15.9, 2], [44.2, 44.3, 2], [45.6, 43.1, 2], [46.3, 43.0, 2], [82.2, 33.1, 2]], "BEB_cross_section_Å²": {"8 eV": 0.393, "10 eV": 1.57, "12 eV": 2.54, "15 eV": 4.07, "20 eV": 6.23, "30 eV": 8.33, "50 eV": 9.34, "70 eV": 9.17, "100 eV": 8.44, "200 eV": 6.27, "500 eV": 3.52, "1000 eV": 2.1}, "its_peak": {"eV": 54, "Å²": 9.36}, "BEB_rate_coefficient_for_Maxwellian_electrons_m³_per_s": {"kT = 2 eV": {"value": 1.5e-15, "with_the_methods'_highest_and_lowest_ionisation_energies": [1.5e-15, 1.7e-15]}, "kT = 3 eV": {"value": 7.2e-15, "with_the_methods'_highest_and_lowest_ionisation_energies": [7e-15, 7.7e-15]}, "kT = 5 eV": {"value": 2.9e-14, "with_the_methods'_highest_and_lowest_ionisation_energies": [2.8e-14, 3e-14]}, "kT = 10 eV": {"value": 9.9e-14, "with_the_methods'_highest_and_lowest_ionisation_energies": [9.8e-14, 1e-13]}}, "on_G₀W₀'s_levels": {"G₀W₀_levels_[binding_eV,kinetic_eV,electrons,make-up]": [[6.9, 34.2, 1, "95% Hf 5d"], [7.1, 12.0, 1, "85% Hf 6s"], [7.7, 14.6, 1, "80% Hf 6s"], [12.2, 22.4, 4, "91% Cl 3p"], [13.2, 25.3, 2, "85% Cl 3p"], [24.5, 15.9, 2, "90% Cl 3s"], [41.0, 44.0, 2, "100% Hf 5p", "DFT's"], [42.0, 43.4, 4, "99% Hf 5p", "DFT's"], [74.1, 33.7, 2, "100% Hf 5s", "DFT's"]], "BEB_cross_section_Å²": {"8 eV": 0.475, "10 eV": 1.67, "12 eV": 2.66, "15 eV": 4.44, "20 eV": 6.7, "30 eV": 8.95, "50 eV": 10.0, "70 eV": 9.83, "100 eV": 9.04, "200 eV": 6.69, "500 eV": 3.75, "1000 eV": 2.23}, "its_peak": {"eV": 54, "Å²": 10.0}, "BEB_rate_coefficient_for_Maxwellian_electrons_m³_per_s": {"kT = 2 eV": 1.7e-15, "kT = 3 eV": 7.8e-15, "kT = 5 eV": 3.1e-14, "kT = 10 eV": 1.1e-13}, "agreement": "Its first level, at 6.89 eV, is 2% below ωB97M-V's vertical ionisation energy without its spin–orbit shift. Its peak is 7% above that on Hartree–Fock's levels, and its rate at kT = 3 eV is 8% above theirs."}, "in_ωB97M-V": {"dipole_moment_D": 1.99, "mean_polarisability_Å³": 14.1}, "atoms_in_ωB97X-D3(BJ)_Å": "Hf 0.000 0.000 0.000; Cl 0.050 0.839 2.152", "notes_on_the_results": {"doubts": ["The spin–orbit shift, which is only rough for a transition metal's ions, is 0.11 eV for the vertical ionisation energy.", "In the reference determinant of B2GP-PLYP-D3(BJ), HfCl is a mixture of spins (⟨S²⟩ is 0.90, against 0.75 for a pure doublet), which makes B2GP-PLYP-D3(BJ) less sure.", "In ωB97M-V, HfCl⁺ at the neutral's structure is a mixture of spins (⟨S²⟩ is 0.46, against 0.00 for a pure singlet), and no energy is corrected for that."]}, "run_times": ["ωB97X-D3(BJ) relaxations of a neutral species, with its vibrations, and its single points in four functionals and with spin–orbit coupling, and its ions at that structure, its Hartree–Fock orbitals and its dipole in small fields, in PySCF (2 atoms): 431 s on 4 vCPUs (AMD EPYC).", "ωB97X-D3(BJ) single points of a neutral and its cation, with the neutral's Hartree–Fock orbitals and G0W0 levels, in PySCF (2 atoms): 21 s on 4 vCPUs (AMD EPYC)."]}